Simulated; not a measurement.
{"material": "GaN with Mg on 12.5% of the cation sites and Sn on 12.5% of the cation sites, stress-free", "wanted": "its permittivity, stiffness and piezoelectric constants", "series": ["GaN with 6 Mg on cation sites and 6 X on cation sites, in a cell of 48 formula units, stress-free: the element X changes", "GaN with 6 X on cation sites and 6 Sn on cation sites, in a cell of 48 formula units, stress-free: the element X changes", "GaN with n Mg on cation sites and n Sn on cation sites, in a cell of 48 formula units, stress-free: the number n changes"], "method": "Plane-wave PAW DFT in our DFT code, at 0 K, in a neutral periodic cell of 48 formula units, Ga36Mg6Sn6N48, with a smooth cutoff centred at 570 eV (510 in HSE06). Structures were searched with the learned potential PET-MAD, and relaxed on the forces of r²SCAN+rVV10. The cations are in one fixed quasi-random arrangement. The cell's a and c are relaxed, and it keeps its hexagonal shape. Values in r²SCAN, PBEsol, LDA and HSE06 are each relaxed again in that functional, on its own lattice. Gaps are between the last filled and the first empty level on four k-points that include Γ, after a search for lower electronic states. Optical permittivities and Born charges are by perturbation theory, on k-points that our DFT code refines. The ions' harmonic response, the stiffness and the Berry phases are by finite differences on a shifted 2×2×2 k-mesh, and in HSE06 on those four points.", "definitions": "Permittivities are relative and at fixed strain, stiffnesses are at fixed field, and piezoelectric constants are the proper ones. All are those of one domain, with no part from moving walls, hopping defects or a change of phase. Axis 3 is c, from a cation to the anion that it bonds along c, and the tensors are averaged about it. d33f = e33/C33 and e31f = e31 − e33·C13/C33 are a clamped film's, kt² = e33²/(e33² + ε₀·ε33·C33), and the sound speed is the longitudinal one at open circuit. The effective polar frequency is that at which one vibration with all the Born charges' strength would give the ions' part of the permittivity. The shifts are means along axis 3, for a field or a strain along it, and linearity is tested only there. Coordinations are Hoppe's effective ones.", "known_errors": ["Mean errors of r²SCAN+rVV10 against measurements at room temperature, with marks that were set beforehand: undoped wurtzites' stiffness, 5% on 15 values (mark 10%); undoped wurtzites' piezoelectric constants, 17% on 6 values (mark 20%); undoped wurtzites' static permittivity, 8% on 5 values (mark 15%); d33 in wurtzite alloys other than AlScN, 57% on 4 values (mark 30%), which misses; their gain in d33, 37% on 6 changes with doping (mark 50%); wurtzites' optical permittivity, 12% on 11 values (mark 10%) and 37% on 5 changes with doping (mark 50%), which misses.", "For GaN alone, the sizes were off by these amounts: static permittivity +0 to +1% (2 values); stiffness −2 to +5% (5 values); optical permittivity +1% (1 value).", "Most alloys' measured values are films' or resonators', and laboratories differ by up to about half, so that error may not all be the method's. Strained films, GaN's piezoelectric constants and hosts other than AlN, GaN and ZnO weren't checked against measurements.", "Against denser k-meshes, in three alloys, the semilocal permittivities, stiffnesses and e33 moved by 0.2% at most, and the shears' e by under 2%.", "In 8 polar cells VASP, along our DFT code's patterns of shifts, differed on average by 12.6% in the ions' part of ε33, 1.2% in e33 and 0.3% in C33.", "In 12 nitride alloys, the standard deviation between two or three quasi-random arrangements was 0 to 8% in e33, 1 to 12% in d33f and 0 to 5% in ε33."], "phases": {"wurtzite": {"static_permittivity_33": {"r²SCAN+rVV10": 11.36, "r²SCAN": 11.45, "PBEsol": 12.29, "LDA": 11.74, "HSE06": 10.95}, "static_permittivity_11": {"r²SCAN+rVV10": 10.07, "r²SCAN": 10.14, "PBEsol": 10.86, "LDA": 10.4, "HSE06": 9.68}, "optical_permittivity_33": {"r²SCAN+rVV10": 5.87, "r²SCAN": 5.86, "PBEsol": 6.58, "LDA": 6.31, "HSE06": 5.4}, "optical_permittivity_11": {"r²SCAN+rVV10": 5.64, "r²SCAN": 5.63, "PBEsol": 6.28, "LDA": 6.03, "HSE06": 5.22}, "e33_C_per_m2": {"r²SCAN+rVV10": 1.05, "r²SCAN": 0.98, "PBEsol": 1.01, "LDA": 1.09, "HSE06": 1.0}, "e31_C_per_m2": {"r²SCAN+rVV10": -0.5, "r²SCAN": -0.47, "PBEsol": -0.49, "LDA": -0.53, "HSE06": -0.47}, "e15_C_per_m2": {"r²SCAN+rVV10": -0.34, "r²SCAN": -0.31, "PBEsol": -0.32, "LDA": -0.36, "HSE06": -0.32}, "d33_pm_per_V": {"r²SCAN+rVV10": 4.4, "r²SCAN": 4.1, "PBEsol": 4.5, "LDA": 4.6, "HSE06": 4.2}, "d31_pm_per_V": {"r²SCAN+rVV10": -2.1, "r²SCAN": -1.9, "PBEsol": -2.2, "LDA": -2.2, "HSE06": -1.9}, "d15_pm_per_V": {"r²SCAN+rVV10": -4.0, "r²SCAN": -3.6, "PBEsol": -4.1, "LDA": -4.3, "HSE06": -3.6}, "d33f_pm_per_V": {"r²SCAN+rVV10": 3.2, "r²SCAN": 3.0, "PBEsol": 3.25, "LDA": 3.28, "HSE06": 3.05}, "e31f_C_per_m2": {"r²SCAN+rVV10": -0.81, "r²SCAN": -0.74, "PBEsol": -0.79, "LDA": -0.86, "HSE06": -0.76}, "thickness_coupling_kt2_percent": {"r²SCAN+rVV10": 3.2, "r²SCAN": 2.8, "PBEsol": 2.9, "LDA": 3.3, "HSE06": 3.1}, "C33_GPa": {"r²SCAN+rVV10": 330, "r²SCAN": 326, "PBEsol": 311, "LDA": 332, "HSE06": 329}, "C11_GPa": {"r²SCAN+rVV10": 318, "r²SCAN": 315, "PBEsol": 299, "LDA": 318, "HSE06": 322}, "C12_GPa": {"r²SCAN+rVV10": 126, "r²SCAN": 122, "PBEsol": 118, "LDA": 128, "HSE06": 124}, "C13_GPa": {"r²SCAN+rVV10": 96, "r²SCAN": 92, "PBEsol": 90, "LDA": 98, "HSE06": 94}, "C44_GPa": {"r²SCAN+rVV10": 84, "r²SCAN": 85, "PBEsol": 79, "LDA": 83, "HSE06": 88}, "sound_speed_along_c_km_per_s": {"r²SCAN+rVV10": 7.62, "r²SCAN": 7.59, "PBEsol": 7.41, "LDA": 7.57, "HSE06": 7.63}, "gap_eV": {"r²SCAN+rVV10": 1.25, "r²SCAN": 1.25, "PBEsol": 0.83, "LDA": 0.97, "HSE06": 2.11}, "lattice_constants_A": {"r²SCAN+rVV10": [3.241, 5.243], "r²SCAN": [3.248, 5.256], "PBEsol": [3.247, 5.256], "LDA": [3.217, 5.209], "HSE06": [3.247, 5.245]}, "what_explains_them_in_r²SCAN+rVV10": {"c_over_a": 1.618, "mean_u": 0.3787, "least_and_most_buckling_of_a_column_A": [0.53, 0.71], "volume_per_cation_site_A3": 23.84, "density_g_per_cm3": 5.862, "by_element": {"Ga": {"coordination": 3.9, "bond_A": 1.951, "bader_charge_e": 1.66, "born_charge_11_33_e": [2.66, 2.78], "shift_against_N_pm_per_MV_per_cm": 0.25, "shift_against_N_pm_per_percent_of_strain": 0.79}, "Sn": {"coordination": 4.0, "bond_A": 2.052, "bader_charge_e": 2.03, "born_charge_11_33_e": [3.25, 3.44], "shift_against_N_pm_per_MV_per_cm": 0.33, "shift_against_N_pm_per_percent_of_strain": 1.57}, "Mg": {"coordination": 4.0, "bond_A": 2.051, "bader_charge_e": 1.7, "born_charge_11_33_e": [1.85, 2.01], "shift_against_N_pm_per_MV_per_cm": 0.25, "shift_against_N_pm_per_percent_of_strain": 1.26}, "N": {"coordination": 3.9, "bond_A": 1.973, "bader_charge_e": -1.71, "born_charge_11_33_e": [-2.63, -2.77]}}, "largest_shear_stress_that_the_held_shape_leaves_GPa": 0.2, "effective_polar_frequency_11_33_per_cm": [530, 500], "ions'_part_of_the_permittivity_33": {"linear": 5.49, "between fields of ±1 MV/cm": 5.49}, "with_the_ions_clamped": {"e33_C_per_m2": -0.73, "C33_GPa": 418}, "ions'_part_of_e33_C_per_m2": {"linear": 1.78, "between strains of ±0.5%": 1.78}}}}, "changes": {"from": "GaN, stress-free", "the wurtzite phase's static permittivity along c": {"r²SCAN+rVV10": 0.82, "r²SCAN": 0.82, "PBEsol": 1.1, "LDA": 1.04, "HSE06": 0.67, "methods_agree_on_the_sign": "yes"}, "the wurtzite phase's e33, in C/m²": {"r²SCAN+rVV10": 0.26, "r²SCAN": 0.25, "PBEsol": 0.26, "LDA": 0.28, "HSE06": 0.23, "methods_agree_on_the_sign": "yes"}, "the wurtzite phase's d33 with its plane clamped, in pm/V": {"r²SCAN+rVV10": 1.24, "r²SCAN": 1.18, "PBEsol": 1.29, "LDA": 1.3, "HSE06": 1.13, "methods_agree_on_the_sign": "yes"}, "the wurtzite phase's thickness coupling kt², in %": {"r²SCAN+rVV10": 1.6, "r²SCAN": 1.4, "PBEsol": 1.4, "LDA": 1.6, "HSE06": 1.5, "methods_agree_on_the_sign": "yes"}, "the wurtzite phase's C33, in GPa": {"r²SCAN+rVV10": -74, "r²SCAN": -73, "PBEsol": -71, "LDA": -77, "HSE06": -72, "methods_agree_on_the_sign": "yes"}}, "r²SCAN+rVV10_structure_of_the_wurtzite_phase": {"cell_A": [[9.722, 0.0, 0.0], [0.0, 11.226, 0.0], [0.0, 0.0, 10.486]], "fractional_positions": {"Ga": "0.9963 0.0018 0.9969; 0.1642 0.2487 0.9991; 0.0024 0.1625 0.2504; 0.1650 0.4106 0.2491; 0.9991 0.9994 0.5013; 0.1634 0.2462 0.5029; 0.0004 0.1670 0.7479; 0.1626 0.4121 0.7512; 0.9993 0.4973 0.9948; 0.9992 0.6694 0.2564; 0.1650 0.9256 0.2559; 0.9978 0.5007 0.5071; 0.1585 0.7577 0.5086; 0.9968 0.6663 0.7446; 0.1675 0.9209 0.7443; 0.3300 0.1656 0.2557; 0.4994 0.4098 0.2528; 0.5022 0.2434 0.5061; 0.3317 0.4965 0.9963; 0.5037 0.7542 0.9882; 0.5011 0.9274 0.2540; 0.5059 0.7590 0.5102; 0.4974 0.9167 0.7510; 0.8351 0.2469 0.9927; 0.6675 0.1590 0.2549; 0.6679 0.9973 0.5026; 0.8339 0.2438 0.5057; 0.6668 0.1647 0.7436; 0.8331 0.4152 0.7492; 0.6679 0.5019 0.9913; 0.8328 0.7539 0.9926; 0.8346 0.9237 0.2523; 0.6704 0.4997 0.5109; 0.8364 0.7541 0.5056; 0.6700 0.6688 0.7483; 0.8356 0.9185 0.7502", "Sn": "0.1627 0.7540 0.9896; 0.4998 0.2481 0.9957; 0.3317 0.6684 0.2486; 0.3313 0.4952 0.5073; 0.8366 0.4113 0.2505; 0.6702 0.6726 0.2518", "Mg": "0.3344 0.0009 0.9968; 0.3340 0.0001 0.4988; 0.3321 0.1636 0.7430; 0.5032 0.4143 0.7488; 0.3344 0.6692 0.7491; 0.6683 0.9953 0.9954", "N": "0.9997 0.0009 0.1865; 0.1634 0.2495 0.1886; 0.9979 0.1657 0.4364; 0.1555 0.4154 0.4345; 0.9983 0.0030 0.6867; 0.1557 0.2535 0.6851; 0.9997 0.1674 0.9372; 0.1640 0.4167 0.9411; 0.0063 0.5052 0.1859; 0.1576 0.7555 0.1912; 0.9979 0.6643 0.4408; 0.1561 0.9136 0.4372; 0.9982 0.4998 0.6912; 0.1561 0.7528 0.6914; 0.9911 0.6598 0.9348; 0.1575 0.9234 0.9329; 0.3320 0.0013 0.1986; 0.5029 0.2471 0.1968; 0.3320 0.1792 0.4382; 0.5102 0.4165 0.4378; 0.3333 0.9901 0.6906; 0.5091 0.2458 0.6853; 0.3242 0.1730 0.9400; 0.5010 0.4249 0.9463; 0.3329 0.4917 0.1913; 0.5006 0.7586 0.1826; 0.3331 0.6739 0.4459; 0.5104 0.9128 0.4362; 0.3242 0.4952 0.6969; 0.5103 0.7505 0.6895; 0.3381 0.6617 0.9508; 0.4999 0.9101 0.9340; 0.6688 0.9993 0.1934; 0.8334 0.2409 0.1842; 0.6699 0.1651 0.4396; 0.8337 0.4144 0.4464; 0.6702 0.9982 0.6885; 0.8346 0.2502 0.6898; 0.6746 0.1690 0.9315; 0.8336 0.4155 0.9413; 0.6617 0.4980 0.1850; 0.8428 0.7552 0.1848; 0.6697 0.6653 0.4467; 0.8346 0.9156 0.4388; 0.6765 0.5050 0.6914; 0.8347 0.7520 0.6894; 0.6701 0.6662 0.9404; 0.8424 0.9126 0.9347"}}, "run_times": ["one phase's search with PET-MAD, and its r²SCAN+rVV10 relaxations in our DFT code, 2 runs (96 atoms): 183 to 263 s each on 8 vCPUs (AMD EPYC, Intel Xeon).", "r²SCAN+rVV10 relaxations and responses to fields and strains, for 1 phase, in our DFT code (96 atoms): 5,501 s on 16 vCPUs (Intel Xeon).", "the phases relaxed again in r²SCAN, in our DFT code, with steps from PET-MAD (96 atoms): 82 s on 8 vCPUs (Intel Xeon).", "r²SCAN relaxations and responses to fields and strains, for 1 phase, in our DFT code (96 atoms): 4,178 s on 16 vCPUs (AMD EPYC).", "the phases relaxed again in PBEsol, in our DFT code, with steps from PET-MAD (96 atoms): 51 s on 8 vCPUs (AMD EPYC).", "PBEsol relaxations and responses to fields and strains, for 1 phase, in our DFT code (96 atoms): 2,461 s on 16 vCPUs (AMD EPYC).", "the phases relaxed again in LDA, in our DFT code, with steps from PET-MAD (96 atoms): 60 s on 8 vCPUs (Intel Xeon).", "LDA relaxations and responses to fields and strains, for 1 phase, in our DFT code (96 atoms): 4,153 s on 16 vCPUs (Intel Xeon).", "HSE06 relaxations and responses to fields and strains, for 1 phase, in our DFT code (96 atoms): 222 s on one H100."]}